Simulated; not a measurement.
{"formula": "Pa2Br8Cl", "space_group": "C2/m", "property": "orbital make-up of the electronic states", "method": {"name": "r²SCAN+rVV10, with Löwdin's projections of the states", "program": "our DFT code", "known_error": "In our tests on 61 crystals, our DFT code and VASP agreed within 0.05 eV on a centre and 1 point on a share nine times in ten, but another choice of orbitals often changes a share by 10 to 60% of itself, and typically moves a centre by 0.1 eV, or by 0.3 for an early metal's d and 0.7 for a metal's p."}, "notes": ["Our DFT code projects the states on free atoms' orbitals, made orthogonal by Löwdin's method, and our own script averages over energy, so counts and shares are approximate.", "A shell's centre is the mean energy of the middle 80% of its filled states, over all its element's atoms, and its marks are the means around their 10% and 90% points. Its count includes its share of the bonds, so a formally empty shell has one too.", "Energies are from the valence-band top, and states are counted down to −12 eV, or −17 for Pa 6d, Br 4p and Cl 3p. A shell may have gaps between its marks, so its centre is a mean and needn't be a level. Weight in a distant band can pull a mark far out, and the centre too.", "In reality the 5f states of Pa are much changed by spin–orbit coupling and by correlation, which are left out, so their figures are only a rough guide.", "The shares of the highest filled and the lowest empty state are means over any states that are degenerate with them. Those within 0.3 eV can differ, since a flatter band nearby can outweigh that state.", "The rest of the states lies in shells that aren't named, such as most elements' outer s, or in no orbital, as between the atoms. Most metals' empty p shells aren't projected on, so their neighbours' counts and shares take in part of that weight.", "The d shell of Pa is wide enough to take in part of the neighbours' states, so its weight in the filled states can be too high.", "These states are calculated without spin–orbit coupling, which would split Br 4p.", "The remaining notes are on the crystal's structure and ground state.", "Few compounds of Pa have been made, so a missing competing phase is likelier than usual.", "A partly filled 5f shell has several states in r²SCAN, and a calculation can end in one that is up to 0.1 eV per atom above the lowest, with another gap and another ranking of the magnetic orders.", "r²SCAN puts the filled 5f levels of protactinium too high and the empty ones too low, so the real gap may be much wider than r²SCAN's, as it was by 1.5 to 2 eV in our tests of three dioxides.", "r²SCAN+rVV10 can choose the wrong magnetic order, or give one to a crystal that really has none."], "caution": "The crystal's structure or ground state is in some doubt; see the notes after the results.", "values": {"filled_shells": {"Pa 6d": {"electrons_per_atom": 2.4, "centre_eV": null, "lower_mark_eV": null, "upper_mark_eV": -2.8}, "Pa 5f": {"electrons_per_atom": 1.7, "centre_eV": -2.04, "lower_mark_eV": -3.8, "upper_mark_eV": 0.0}, "Br 4p": {"electrons_per_atom": 5.1, "centre_eV": -3.14, "lower_mark_eV": -4.6, "upper_mark_eV": -2.1}, "Cl 3p": {"electrons_per_atom": 5.3, "centre_eV": -4.18, "lower_mark_eV": -5.7, "upper_mark_eV": -2.6}}, "shares_within_0.3_eV_of_the_valence_band_top_percent": {"Pa 5f": 99, "Br 4p": 1}, "shares_within_0.3_eV_of_the_conduction_band_bottom_percent": {"Pa 5f": 93, "Br 4p": 6, "Cl 3p": 1, "the rest": 1}, "shares_of_the_highest_filled_state_percent": {"Pa 5f": 98, "Br 4p": 1, "Cl 3p": 1}, "shares_of_the_lowest_empty_state_percent": {"Pa 5f": 93, "Br 4p": 5, "Pa 6d": 1, "the rest": 1}, "other_spins_edge_below_the_valence_band_top_eV": 1.9, "other_spins_edge_above_the_conduction_band_bottom_eV": 0.7, "top_and_bottom_have_opposite_spins": false}, "structure": {"cell": {"a": 8.169, "b": 12.231, "c": 8.362, "beta": 64.97}, "sites": [["Pa", "4i", 0.1944, 0, 0.2039], ["Br", "4i", 0.1835, 0, 0.5567], ["Br", "4i", 0.5595, 0, 0.1705], ["Br", "8j", 0.1932, 0.2163, 0.2329], ["Cl", "2a", 0, 0, 0]], "relaxed_in": "r²SCAN+rVV10", "starting_structure": "a calculated one from the Alexandria database"}, "ground_state": {"method": "r²SCAN+rVV10", "program": "our DFT code", "energy_above_hull_meV_per_atom": 21, "magnetic_order": "ferromagnetic", "kind_of_order_is_decided_in_this_method": false}, "notes_on_the_results": {"notes": ["Part of Pa 6d lies far down, among the s bands, which pull its lower mark down to −15.5 eV, and can pull its centre too, which comes out at −5.77 eV, so neither is given as a value.", "The remaining notes are on the crystal's structure and ground state.", "The crystal's relaxation moved far from the starting structure.", "The ground state's moments on protactinium are the spins alone, without the orbital moments that spin–orbit coupling brings. The real moments on protactinium, and their order, may be quite different, or they may vanish.", "The magnetic order is undecided, since the runs disagree on how the lowest states rank."]}, "run_times": {"this_property": ["Our DFT code, r²SCAN+rVV10 single point with density of states (11 atoms, 100 k-points, 648-point k-mesh for the density of states, spin-polarised): 1.9 min on 16 vCPUs (Intel Xeon)."]}}